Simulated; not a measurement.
{"formula": "NiCuZn2", "space_group": "P4/mmm", "property": "electric field gradients and quadrupole couplings", "method": {"name": "r²SCAN", "program": "our DFT code", "known_error": "In our tests on 74 crystals, 83 quadrupole couplings of various elements lay typically 10% from the measured ones, and within 25% four times in five, though small ones can be far off."}, "notes": ["The gradients are for atoms at rest. Vzz is the tensor's principal value of largest size. A coupling is the size of eQVzz/h, for the isotope's tabulated quadrupole moment Q (Stone, IAEA, INDC(NDS)-0833, 2021).", "The gradient at Ni is less sure than the known error says. In our repeats of gradients over 0.3 × 10²¹ V/m² that passed our other checks, our DFT code's and VASP's sizes differed by over a quarter at 17 of 48 sites of Ni and 12 of 44 of Ir, against 4% of all others."], "caution": "Some of these results are doubtful; see the notes after them.", "values": {"sites": {"Ni": {"Vzz_1e21_V_per_m2": 1.89, "asymmetry": 0.0, "isotope": "61Ni", "quadrupole_coupling_size_MHz": 7.39, "highest_NQR_line_MHz": 3.69}, "Cu": {"Vzz_1e21_V_per_m2": 1.72, "asymmetry": 0.0, "Vzz_axis": "along c", "isotope": "63Cu", "quadrupole_coupling_size_MHz": 9.15, "highest_NQR_line_MHz": 4.58}, "Zn": {"Vzz_1e21_V_per_m2": -0.91, "asymmetry": 0.0, "isotope": "67Zn", "quadrupole_coupling_size_MHz": 2.69, "highest_NQR_line_MHz": 0.807}}}, "structure": {"cell": {"a": 2.671, "c": 6.743}, "sites": [["Ni", "1a", 0, 0, 0], ["Cu", "1b", 0, 0, 0.5], ["Zn", "2h", 0.5, 0.5, 0.2404]], "relaxed_in": "r²SCAN", "starting_structure": "a calculated one from the Materials Project"}, "ground_state": {"method": "r²SCAN", "program": "our DFT code", "energy_above_hull_meV_per_atom": 9, "magnetic_order": "none"}, "notes_on_the_results": {"notes": ["By Löwdin's projections, Cu's d orbitals hold 9.82 electrons, and dxy + dx²−y² − (dxz + dyz)/2 − dz² is 0.00, with z along the axis of Vzz. These counts move charge from anions to cations, so they compare only between sites with like neighbours, and to about 0.03 electron. A positive imbalance makes Vzz more positive, but uneven p orbitals, which aren't counted, often outweigh it.", "At Ni and Zn, a coarser mesh of k-points may change the gradient by up to a quarter, or by 0.04 × 10²¹ V/m² where it is small."]}, "run_times": {"this_property": ["Our DFT code, r²SCAN single point with electric field gradients (4 atoms, 21,142 k-points): 14 s on 16 vCPUs (AMD EPYC).", "Our DFT code, r²SCAN single point with electric field gradients (4 atoms, 8,100 k-points): 32 s on 4 vCPUs (AMD EPYC).", "Our DFT code, r²SCAN single point (4 atoms, 4,332 k-points): 21 s on 4 vCPUs (AMD EPYC).", "Together these used 7.3 vCPU-minutes."]}}